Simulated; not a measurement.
{"formula": "Pu3HfO7", "space_group": "Cmcm", "property": "electric field gradients and quadrupole couplings", "method": {"name": "r²SCAN+U (U = 1 eV on Pu)", "program": "dft", "known_error": "In our tests on 74 crystals, none a known magnet or with a U, 83 quadrupole couplings lay typically 10% from the measured ones, but small ones can be far off, and in four salts with nearly degenerate d orbitals Fe's Mössbauer splittings were mostly 1.6 to 3 times too large."}, "notes": ["The gradients are for atoms at rest. Vzz is the tensor's principal value of largest size. A coupling is the size of eQVzz/h, for the isotope's tabulated quadrupole moment Q (Stone, IAEA, INDC(NDS)-0833, 2021). A site's number counts its element's sites in the structure's order.", "Spin–orbit coupling is left out, which can move the gradients at and beside Pu and Hf. In our tests it moved some heavy elements' by next to nothing, and Bi's in Bi₂Se₃ by over half.", "The gradients are those of the magnetic state, whose order, uneven filling of the orbitals or slight distortion can give a site a gradient or an asymmetry that the structure's symmetry forbids. Where it makes a site's atoms differ, the largest is given. An NQR line leaves out the hyperfine field of that order, which would split it.", "The remaining notes are on the crystal's structure and ground state.", "The ground state's band edges weren't searched for again with spin–orbit coupling, so its gap with that may be too wide. The ground state's two gaps alone don't show whether spin–orbit coupling has inverted the bands.", "r²SCAN+U can choose the wrong magnetic order, or give one to a crystal that really has none."], "caution": "Some of these results are doubtful; see the notes after them.", "structure": {"cell": {"a": 7.59, "b": 10.796, "c": 7.668}, "sites": [["Pu", "4a", 0, 0, 0], ["Pu", "8g", 0.2336, 0.2651, 0.25], ["Hf", "4b", 0, 0.5, 0], ["O", "4c", 0, 0.1373, 0.25], ["O", "4c", 0, 0.4266, 0.25], ["O", "4c", 0, 0.869, 0.25], ["O", "16h", 0.2074, 0.3738, 0.5306]], "relaxed_in": "r²SCAN+U (U = 1 eV on Pu)", "starting_structure": "a guess, made by putting other elements into another crystal's structure, and relaxing or resizing it with learned potentials"}, "values": {"sites": {"Pu1": {"Vzz_1e21_V_per_m2": null}, "Pu2": {"Vzz_1e21_V_per_m2": null}, "Hf": {"Vzz_1e21_V_per_m2": 29.6, "asymmetry": 0.11, "isotope": "177Hf", "quadrupole_coupling_size_MHz": 2414, "highest_NQR_line_MHz": 517}, "O1": {"Vzz_1e21_V_per_m2": 1.23, "asymmetry": 0.21, "Vzz_axis": "along c", "isotope": "17O", "quadrupole_coupling_size_MHz": 0.763, "highest_NQR_line_MHz": 0.227}, "O2": {"Vzz_1e21_V_per_m2": -2.25, "asymmetry": 0.97, "isotope": "17O", "quadrupole_coupling_size_MHz": 1.39, "highest_NQR_line_MHz": 0.37}, "O3": {"Vzz_1e21_V_per_m2": 0.36, "asymmetry": 0.91, "Vzz_axis": "along c", "isotope": "17O", "quadrupole_coupling_size_MHz": 0.225, "highest_NQR_line_MHz": 0.06}, "O4": {"Vzz_1e21_V_per_m2": 1.71, "asymmetry": 0.7, "Vzz_axis": "at 59° to its shortest bond (to Hf)", "isotope": "17O", "quadrupole_coupling_size_MHz": 1.06, "highest_NQR_line_MHz": 0.295}}}, "ground_state": {"method": "r²SCAN+U", "program": "dft", "energy_above_hull_meV_per_atom": 11, "magnetic_order": "antiferromagnetic"}, "notes_on_the_results": {"notes": ["In 10²¹ V/m², Vzz comes out as −30.8 (asymmetry 0.98) at Pu1 and −37.5 (asymmetry 0.79) at Pu2. That isn't given as a value, since the f shell may be partly filled, and this calculation can't be relied on for which of its orbitals are filled.", "By Löwdin's projections, O1's p orbital along the axis of Vzz holds 1.60 electrons, and the two across it 1.62 each on average; O2's p orbital along the axis of Vzz holds 1.67 electrons, and the two across it 1.64 each on average; O4's p orbital along the axis of Vzz holds 1.63 electrons, and the two across it 1.65 each on average. These counts move charge from anions to cations, so they compare only between sites with like neighbours, and to about 0.03 electron. In our tests an imbalance of under 0.2 electron followed the gradient poorly.", "Where the asymmetry is near 1, Vzz's sign and axis say little.", "The remaining notes are on the crystal's structure and ground state.", "The ground state's moments on plutonium are the spins alone, without the orbital moments that spin–orbit coupling brings. The real moments on plutonium, and their order, may be quite different, or they may vanish.", "The electrons with a U may settle in several states, and this is the lowest that a search found in this cell."]}, "run_times": {"this_property": ["r²SCAN+U single point with electric field gradients (44 atoms, 64 k-points, spin-polarised): 2.9 min on 16 vCPUs (Intel Xeon).", "r²SCAN+U single point (44 atoms, 64 k-points, spin-polarised): 3.7 min on 16 vCPUs (Intel Xeon).", "Together these used 1.7 vCPU-hours."]}}